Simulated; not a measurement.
{"formula": "MgIn4S7", "space_group": "P-3m1", "property": "phonon spectrum", "method": {"name": "harmonic phonons by finite displacements in r²SCAN+rVV10", "program": "Our DFT code for the forces and phonopy 4.13 for the interpolation, with our own scripts for the force constants and sums", "known_error": "In our tests of r²SCAN, 11 of 136 crystals with a measured structure had an imaginary mode, and in 7 crystals whose lowest mode was at 20i to 73i cm⁻¹, VASP's lay within 9 cm⁻¹ of it."}, "notes": ["The force constants are from frozen waves at 4 distinct wavevectors, on a superlattice that is at least 7 Å across.", "The LO–TO splitting is from Born charges and ε∞ found by perturbation theory in our DFT code with r²SCAN.", "The optical frequencies at Γ are without the shift of the longitudinal modes.", "The zone's boundary is listed only where a wave doubles the cell.", "The dispersion's lines are in the reciprocal axes of the conventional cell, and run from Γ up to the wave that doubles the primitive cell. A point with * is interpolated, which is least sure for the lowest branches, and can make a real mode imaginary. At ζ = 0 the longitudinal modes have their shift for that direction. On a superlattice under 10 Å across, a low mode with * can be off by half or more, as one was in our test of HfVGe.", "A negative frequency is an imaginary one.", "The remaining notes are on the crystal's structure and ground state.", "The gap in r²SCAN+rVV10 is typically 20 to 30% too narrow, by our tests."], "caution": "Some of these results are doubtful; see the notes after them.", "structure": {"cell": {"a": 3.783, "c": 20.984}, "sites": [["Mg", "1a", 0, 0, 0], ["In", "2d", "1/3", "2/3", 0.1555], ["In", "2d", "1/3", "2/3", 0.4152], ["S", "1b", 0, 0, 0.5], ["S", "2c", 0, 0, 0.214], ["S", "2d", "1/3", "2/3", 0.6435], ["S", "2d", "1/3", "2/3", 0.9305]], "relaxed_in": "r²SCAN+rVV10", "starting_structure": "a calculated one from the Alexandria database"}, "values": {"has_imaginary_modes": true, "most_imaginary_frequency_cm-1": -75, "most_imaginary_at": "Γ", "highest_frequency_cm-1": 361, "optical_frequencies_at_gamma_cm-1": [-75, -75, 20, 20, 24, 24, 33, 42, 42, 49, 49, 82, 106, 106, 115, 197, 197, 208, 257, 257, 257, 259, 259, 265, 265, 266, 266, 288, 290, 298, 301, 303, 342], "highest_longitudinal_frequency_at_gamma_cm-1": 361, "frequencies_at_zone_boundary_cm-1": {"A": [-75, -75, 10, 10, 13, 13, 22, 23, 27, 27, 41, 41, 49, 49, 83, 106, 106, 115, 197, 197, 215, 257, 257, 259, 259, 265, 265, 266, 266, 284, 290, 296, 296, 302, 303, 361], "L": [-46, 44, 52, 56, 58, 59, 66, 69, 76, 104, 108, 110, 129, 129, 155, 172, 191, 197, 210, 217, 227, 249, 259, 264, 278, 279, 281, 282, 285, 285, 285, 288, 326, 326, 328, 330], "M": [-46, 43, 52, 56, 59, 60, 66, 69, 76, 104, 108, 110, 129, 129, 155, 172, 191, 197, 210, 217, 227, 249, 259, 264, 278, 279, 281, 284, 284, 285, 286, 288, 326, 327, 328, 330]}, "dispersion_cm-1": {"(ζ, 0, 0)": {"ζ = 0": [-75, -49, 0, 0, 0, 20, 21, 24, 24, 33, 42, 49, 49, 82, 86, 106, 106, 115, 197, 208, 216, 257, 257, 259, 259, 265, 265, 266, 266, 288, 290, 298, 301, 303, 332, 342], "ζ = 1/4*": [-51, 27, 36, 40, 50, 51, 63, 72, 77, 91, 96, 96, 104, 123, 124, 158, 175, 188, 202, 209, 220, 237, 246, 268, 269, 275, 276, 276, 280, 282, 288, 290, 310, 313, 326, 331], "ζ = 1/2": [-46, 43, 52, 56, 59, 60, 66, 69, 76, 104, 108, 110, 129, 129, 155, 172, 191, 197, 210, 217, 227, 249, 259, 264, 278, 279, 281, 284, 284, 285, 286, 288, 326, 327, 328, 330]}, "(ζ, ζ, 0)": {"ζ = 0": [-75, -49, 0, 0, 0, 20, 21, 24, 24, 33, 42, 49, 49, 82, 86, 106, 106, 115, 197, 208, 216, 257, 257, 259, 259, 265, 265, 266, 266, 288, 290, 298, 301, 303, 332, 342], "ζ = 1/3*": [23, 23, 36, 36, 72, 85, 88, 88, 92, 118, 118, 138, 156, 182, 182, 182, 182, 195, 206, 206, 226, 227, 243, 243, 277, 277, 279, 279, 303, 303, 308, 310, 310, 312, 312, 312], "ζ = 1/2": [-46, 43, 52, 56, 59, 60, 66, 69, 76, 104, 108, 110, 129, 129, 155, 172, 191, 197, 210, 217, 227, 249, 259, 264, 278, 279, 281, 284, 284, 285, 286, 288, 326, 327, 328, 330]}, "(0, 0, ζ)": {"ζ = 0": [-75, -75, 0, 0, 0, 20, 20, 24, 24, 33, 42, 42, 49, 49, 82, 106, 106, 115, 197, 197, 215, 257, 257, 259, 259, 265, 265, 266, 266, 284, 290, 295, 298, 301, 303, 361], "ζ = 1/4*": [-75, -75, 6, 6, 12, 17, 17, 26, 26, 30, 42, 42, 49, 49, 82, 106, 106, 115, 197, 197, 215, 257, 257, 259, 259, 265, 265, 266, 266, 284, 290, 296, 297, 302, 303, 361], "ζ = 1/2": [-75, -75, 10, 10, 13, 13, 22, 23, 27, 27, 41, 41, 49, 49, 83, 106, 106, 115, 197, 197, 215, 257, 257, 259, 259, 265, 265, 266, 266, 284, 290, 296, 296, 302, 303, 361]}}, "density_of_states": {"bin_width_cm-1": 20, "percent_of_modes": [1, 4, 8, 9, 5, 6, 4, 4, 3, 5, 6, 5, 4, 11, 13, 5, 6, 0], "percent_imaginary": 2.0}, "mean_frequency_cm-1": null, "zero_point_energy_meV_per_atom": null, "vibrational_entropy_J_per_K_mol_atoms": null, "isochoric_heat_capacity_J_per_K_mol_atoms": null}, "ground_state": {"method": "r²SCAN+rVV10", "program": "our DFT code", "energy_above_hull_meV_per_atom": 48, "magnetic_order": "none"}, "notes_on_the_results": {"notes": ["There are imaginary modes at 4 of the 4 wavevectors that were calculated. The lowest calculated mode is 75i cm⁻¹ at Γ. It has 93% of its kinetic energy on S, and moves the atoms mostly perpendicular to c. S moves furthest. So the crystal would distort at 0 K, unless zero-point motion prevents it. Heat can make such a structure stable, which harmonic phonons can't show.", "The sums over the modes don't count as values, since they need every mode to be real. With every imaginary mode, which is 2.0% of all, taken as a real one of the same size, the sums over the zone give a mean frequency of 185 cm⁻¹, a zero-point energy of 34.4 meV per atom, and at 298 K an entropy of 34.2 and a heat capacity of 23.0 J/(K·mol of atoms)."]}, "run_times": {"this_property": ["Our DFT code, r²SCAN+rVV10 single point (12 atoms, 128 k-points): 15 s on 4 vCPUs (AMD EPYC).", "Our DFT code, r²SCAN+rVV10 single point, 47 runs: from 8 s (12 atoms, 128 k-points) to 23 s (24 atoms, 64 k-points) on 16 vCPUs (AMD EPYC), summing to 13 min.", "Our DFT code, r²SCAN DFPT permittivity and Born charges with their ground state (12 atoms, 98 k-points, further k-points of its own for the field's response): 32 s on 16 vCPUs (AMD EPYC).", "phonopy, phonon spectrum and thermal properties from given force constants (12 atoms): 4 s on 4 vCPUs (AMD EPYC).", "phonopy, phonon density of states from given force constants (12 atoms): 3 s on 4 vCPUs (AMD EPYC).", "phonopy, phonon dispersion from given force constants (12 atoms): 2 s on 4 vCPUs (AMD EPYC).", "Together these used 3.6 vCPU-hours."]}}